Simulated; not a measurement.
{"material": "amorphous As₂₂Te₆₆Se₁₂", "family": "selector and phase-change alloys", "design": {"base": "Te", "second": "As", "second_percent": 22, "third": "Se", "third_percent": 12, "fourth": null, "fourth_percent": 0}, "nominal_atomic_percent": {"As": 22.0, "Se": 12.0, "Te": 66.0}, "method": "A learned potential (a NEP) cooled 6 melts of about 100 atoms (starting temperature 1200 K) at 0.7 K/ps, under 0.3 GPa, and another, PET-MAD, annealed them. r²SCAN+rVV10 then relaxed each glass's atoms and volume at 0 K. The melts were cooled under a load, which was chosen to bring six trial glasses near their measured densities. So fast a quench leaves more disorder than a real glass has, and the composition may really crystallise or unmix. VASP then calculated the cells in r²SCAN+rVV10 at one k-point, without spin. A learned potential proposes how the ions follow a strain or a field, and directions in which it slides are pinned. That can leave one cell's modulus a fifth too high. The moduli are Voigt's averages, an upper bound. Neighbours are counted within 0.4 Å of the sum of their covalent radii but not across four-membered rings, and their means are over the atoms. The mean bond length averages each kind of bond's median. The formation energy is from the elements' crystals and molecules, with no correction. The electrons' responses are plain r²SCAN's. The spectrum is of independent electrons on a finer mesh, with the empty bands raised by HSE06's shift. Tauc's line is fitted where α is 100,000 to 400,000 per cm. The index is at 1550 nm, from that spectrum alone. The index leaves out the defects' absorption, below the Tauc gap or under 0.25 eV in r²SCAN. A nearly gapless cell's index can be a fifth from the others'.", "check_against_measurements": {"summary": "Against measurements on chalcogenide films and glasses, this method's mean error, and its root-mean-square error in a change, were: density 3% low and 4% (32 cases, and 1 with no value); Young's modulus 14% low and 20% (32 cases); index 7% high and 11% (18 cases); dielectric constant κ 4% high and 24% (8 cases, and 2 with no value); Tauc gap 22% low and 29% (27 cases). Over amorphous materials of all sorts, they were 1% high and 2% for 50 bond lengths, and 1% high and 13% for 53 coordination numbers. Between like materials the Tauc gap did no better than predicting no change. There were too few cases to judge dielectric constant κ. No formation energy or thermal conductivity was compared.", "properties": {"density": {"bar": "met", "least_change_taken_as_resolved": "10%"}, "Young's modulus": {"bar": "missed, with an error in a change of 20%, against a bar of 13% and 44% for predicting no change", "least_change_taken_as_resolved": "22%"}, "refractive index": {"bar": "missed, with an error in a change of 11%, against a bar of 3.5% and 22% for predicting no change", "least_change_taken_as_resolved": "13%"}, "mean bond length": {"bar": "missed, with an error in a change of 2.7% among films, against a bar of 2% and 22% for predicting no change", "least_change_taken_as_resolved": "4%"}, "mean coordination number": {"bar": "missed, with an error in a change of 13% (15% among films), against a bar of 10% and 69% for predicting no change", "least_change_taken_as_resolved": "17%"}}, "failed": {"Tauc gap, between like materials": "an error in a change of 29%, against a bar of 9% and 24% for predicting no change"}}, "remarks": ["Tauc's line is fitted to the cells' mean r²SCAN spectrum of independent electrons, raised by that much, where α is 100,000 to 400,000 cm⁻¹."], "density_g_per_cm3": {"mean": 5.435, "standard_error": 0.017, "cells": 6}, "youngs_modulus_gpa": {"mean": 19.891, "standard_error": 0.667, "cells": 6}, "refractive_index": {"mean": 4.481, "standard_error": 0.17, "cells": 4}, "tauc_gap_ev": {"mean": 0.544, "standard_error": 0.074, "cells": 4}, "mean_coordination": {"mean": 2.367, "standard_error": 0.022, "cells": 6}, "mean_bond_length_angstrom": {"mean": 2.696, "standard_error": 0.004, "cells": 6}, "formation_energy_ev_per_atom": {"mean": 0.097, "standard_error": 0.002, "cells": 6}, "neighbours": {"As": {"As": {"number": 0.379, "median_distance_angstrom": 2.511}, "Se": {"number": 0.886, "median_distance_angstrom": 2.426}, "Te": {"number": 1.773, "median_distance_angstrom": 2.666}}, "Se": {"As": {"number": 1.625, "median_distance_angstrom": 2.426}, "Te": {"number": 0.361, "median_distance_angstrom": 2.623}}, "Te": {"As": {"number": 0.591, "median_distance_angstrom": 2.666}, "Se": {"number": 0.066, "median_distance_angstrom": 2.623}, "Te": {"number": 1.556, "median_distance_angstrom": 2.842}}}, "spectrum": {"note": "Near and below the gap it includes the defect states that so fast a quench leaves.", "photon_energy_ev": [0.5, 1.0, 1.5, 2.0, 2.5, 3.0, 3.5], "epsilon_2": [12.045, 8.178, 12.955, 17.697, 18.335, 16.251, 13.265]}, "notes_on_the_results": {"remarks": ["Cell 1 gave no response to a field. Its gap in r²SCAN is under 0.25 eV, which is too narrow for a finite field.", "Cell 2 gave no response to a field. Its gap in r²SCAN is under 0.25 eV, which is too narrow for a finite field.", "Cell 3 gave no response to a field. The electrons didn't reach self-consistency.", "Cell 4 gave no response to a field. Its ε∞ was very uneven or far too large, as a level in the gap can make it, and is left out.", "HSE06's highest filled and lowest empty levels at Γ, which may be a defect's, lie 0.32, 0.39, 0.66, 1.01 eV apart in the cells. It puts the six levels on each side of the gap 0.29 eV further apart, on average, than r²SCAN does.", "The cells' own indices are 4.315, 4.206, 4.930, 4.523, and those cells' mean density is 5.438 g/cm³.", "These cells' mean spectrum absorbs at the index's wavelength (α is about 70,000 cm⁻¹), so that figure is the real part."]}, "run_times": ["melt and quench on a learned NEP in LAMMPS, and an anneal on PET-MAD-S 1.6, 6 runs (100 atoms): 614 to 1,063 s each on 4 vCPUs (AMD EPYC, Intel Xeon).", "r²SCAN+rVV10 relaxation in VASP, 6 runs (100 atoms): 1,153 to 2,859 s each on 16 vCPUs (AMD EPYC, Intel Xeon).", "r²SCAN response to a field in VASP, with no result, 3 runs: 90 to 26,843 s each on 16 vCPUs (AMD EPYC).", "r²SCAN+rVV10 elastic constants in VASP, 6 runs (100 atoms): 950 to 1,556 s each on 16 vCPUs (Intel Xeon).", "HSE06 levels in VASP, 4 runs (100 atoms): 170 to 393 s each on 16 vCPUs (AMD EPYC, Intel Xeon).", "r²SCAN optical spectrum in VASP, 4 runs (100 atoms): 504 to 924 s each on 16 vCPUs (AMD EPYC, Intel Xeon).", "r²SCAN response to a field in VASP (100 atoms): 2,109 s on 16 vCPUs (Intel Xeon).", "r²SCAN+rVV10 force constants in VASP (100 atoms): 930 s on 16 vCPUs (AMD EPYC)."]}